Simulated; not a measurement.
{"material": "amorphous Al₃₆Si₃₀Hf₂₇Ti₇ oxide", "family": "amorphous high-κ oxides", "design": {"base": "Al", "second": "Hf", "second_percent": 27, "third": "Ti", "third_percent": 7, "fourth": "Si", "fourth_percent": 30, "nitrogen": 0}, "nominal_atomic_percent": {"Al": 12.77, "Hf": 9.57, "O": 64.54, "Si": 10.64, "Ti": 2.48}, "method": "One cell of this glass, which learned potentials quenched from the melt and DFT then relaxed. One cell's values scatter about the glass's. Springs kept the hot anions from pairing. So fast a quench leaves more disorder than a real glass has, and the composition may really crystallise or unmix. VASP then calculated the cells in r²SCAN+rVV10 at one k-point, without spin. A cell counts as relaxed if no force is over 0.15 eV/Å. A learned potential proposes how the ions follow a strain or a field, and directions in which it slides are pinned. That can leave one cell's modulus a fifth too high. The moduli are Voigt's averages, an upper bound. Neighbours are counted within 1.32 times the cation's usual distance to its three nearest anions, and their means are over the cations. The mean bond length averages each kind of bond's median. The formation energy is from the elements' crystals and molecules, whose runs had their own cutoff and k-meshes, with no correction. The electrons' responses are plain r²SCAN's. The spectrum is of independent electrons on a finer mesh, with the empty bands raised by HSE06's shift. Tauc's line is fitted where α is 30,000 to 200,000 per cm, and no gap is given where it ends well below the cells' lowest transitions. The index is at 633 nm, from ε∞ in a finite field, with that spectrum's dispersion.", "check_against_measurements": {"summary": "Against measurements on dense films and bulk glasses of oxides and oxynitrides, this method's mean error, and its root-mean-square error in a change, were: density 1% low and 5% (45 cases); Young's modulus 18% low and 21% (29 cases); index 1% high and 3% (34 cases); dielectric constant κ 3% low and 37% (76 cases); Tauc gap 13% low and 23% (31 cases, and 1 with no value). Over amorphous materials of all sorts, they were 1% high and 2% for 50 bond lengths, and 1% high and 13% for 53 coordination numbers. No formation energy or thermal conductivity was compared.", "properties": {"density": {"bar": "met", "least_change_taken_as_resolved": "12%"}, "Young's modulus": {"bar": "missed, with an error in a change of 21% (23% among films), against a bar of 11% and 64% for predicting no change", "least_change_taken_as_resolved": "26%"}, "refractive index": {"bar": "missed, with an error in a change of 4.1% among films, against a bar of 3.5% and 19% for predicting no change", "least_change_taken_as_resolved": "7%"}, "dielectric constant κ": {"bar": "missed, with an error in a change of 37% (45% among films), against a bar of 15% and 90% for predicting no change", "least_change_taken_as_resolved": "57%"}, "Tauc gap": {"bar": "missed, with an error in a change of 23%, against a bar of 9% and 39% for predicting no change", "least_change_taken_as_resolved": "26%"}, "mean bond length": {"bar": "missed, with an error in a change of 2.7% among films, against a bar of 2% and 22% for predicting no change", "least_change_taken_as_resolved": "4%"}, "mean coordination number": {"bar": "missed, with an error in a change of 13% (15% among films), against a bar of 10% and 69% for predicting no change", "least_change_taken_as_resolved": "17%"}}}, "atoms_in_the_cell": {"Al": 12, "Hf": 9, "O": 62, "Si": 10, "Ti": 3}, "density_g_per_cm3": 4.443, "youngs_modulus_gpa": 94.023, "mean_coordination": 4.618, "mean_bond_length_angstrom": 1.847, "formation_energy_ev_per_atom": -3.248, "static_dielectric_constant": 8.571, "refractive_index": 1.744, "bulk_modulus_gpa": 72.225, "shear_modulus_gpa": 36.641, "electronic_dielectric_constant": 2.976, "hse06_gap_between_levels_at_gamma_ev": 5.379, "failures": [], "structure_from_the_learned_potential": {"cubic_cell_side_angstrom": 10.783, "positions_angstrom": {"Al": [[2.883, 6.05, 10.454], [3.825, 8.482, 8.179], [0.859, 7.507, 7.431], [0.671, 4.655, 9.158], [9.01, 3.276, 5.713], [7.575, 10.079, 5.687], [6.094, 2.078, 5.13], [2.153, 0.395, 3.998], [4.406, 9.156, 3.14], [7.737, 8.628, 10.3], [6.557, 5.042, 5.251], [0.667, 5.335, 6.071]], "Hf": [[1.772, 4.3, 1.773], [9.825, 6.104, 0.659], [8.217, 3.778, 9.115], [6.286, 5.716, 0.262], [4.224, 5.803, 3.209], [8.027, 10.255, 2.333], [4.971, 1.187, 7.753], [7.042, 1.263, 10.634], [7.214, 3.475, 2.119]], "O": [[8.787, 3.608, 3.281], [0.558, 3.079, 2.859], [7.802, 1.515, 1.797], [5.293, 1.37, 0.843], [3.444, 1.02, 2.625], [0.484, 2.92, 8.984], [1.33, 0.031, 2.392], [6.945, 3.41, 0.089], [5.133, 7.339, 8.131], [2.493, 2.847, 0.694], [3.106, 5.903, 1.452], [3.914, 2.56, 8.803], [4.379, 10.152, 8.112], [0.436, 5.787, 7.784], [9.818, 9.883, 1.768], [2.836, 6.945, 4.189], [6.489, 0.61, 6.031], [2.934, 10.52, 10.683], [7.268, 6.065, 4.04], [6.395, 7.588, 10.752], [7.701, 8.35, 2.76], [5.681, 10.435, 2.932], [4.893, 4.739, 4.8], [7.259, 3.39, 5.306], [10.256, 4.485, 5.038], [4.483, 5.057, 10.211], [8.897, 3.705, 7.362], [2.119, 4.404, 6.047], [2.95, 4.186, 3.377], [10.368, 0.368, 8.588], [7.359, 10.132, 0.395], [0.576, 7.085, 5.699], [6.887, 5.974, 6.627], [9.203, 10.17, 6.543], [4.64, 2.336, 6.063], [8.664, 10.655, 4.304], [8.095, 5.306, 1.229], [9.854, 1.804, 5.524], [8.162, 9.464, 8.79], [6.921, 5.434, 9.092], [4.87, 4.723, 7.686], [6.603, 1.725, 8.724], [10.709, 5.44, 2.473], [0.722, 8.394, 3.273], [9.161, 7.746, 0.024], [2.35, 1.888, 4.877], [2.455, 8.152, 7.128], [5.658, 4.875, 2.048], [10.587, 8.574, 8.2], [5.778, 2.222, 3.364], [5.291, 7.657, 3.547], [0.667, 10.482, 4.972], [8.984, 2.033, 9.983], [3.128, 9.662, 4.296], [3.732, 8.721, 1.618], [0.534, 1.112, 0.125], [9.687, 4.886, 9.829], [2.502, 4.917, 8.98], [1.209, 8.712, 0.745], [1.076, 5.522, 0.02], [7.013, 8.532, 5.295], [3.09, 7.843, 9.932]], "Si": [[0.522, 9.418, 2.05], [3.944, 4.154, 8.887], [2.785, 8.964, 0.365], [10.278, 4.147, 3.392], [9.988, 0.257, 5.273], [6.921, 7.628, 3.957], [5.913, 5.986, 7.861], [5.033, 1.079, 2.395], [9.594, 9.799, 8.159], [10.541, 1.629, 9.589]], "Ti": [[2.162, 1.074, 0.911], [1.807, 8.2, 4.739], [3.23, 3.395, 5.129]]}}, "structure_relaxed_by_dft": {"cubic_cell_side_angstrom": 10.774, "positions_angstrom": {"Al": [[2.89, 6.047, 10.445], [3.83, 8.478, 8.18], [0.867, 7.504, 7.429], [0.661, 4.65, 9.159], [9.011, 3.271, 5.705], [7.57, 10.068, 5.691], [6.088, 2.082, 5.127], [2.15, 0.394, 3.986], [4.403, 9.14, 3.145], [7.721, 8.623, 10.29], [6.559, 5.035, 5.249], [0.658, 5.336, 6.074]], "Hf": [[1.771, 4.307, 1.77], [9.814, 6.101, 0.656], [8.204, 3.764, 9.101], [6.283, 5.703, 0.262], [4.23, 5.792, 3.208], [8.005, 10.257, 2.33], [4.979, 1.191, 7.737], [7.033, 1.27, 10.627], [7.207, 3.476, 2.12]], "O": [[8.786, 3.586, 3.286], [0.569, 3.061, 2.848], [7.788, 1.517, 1.798], [5.29, 1.383, 0.855], [3.432, 1.029, 2.637], [0.488, 2.914, 8.99], [1.333, 0.023, 2.386], [6.944, 3.415, 0.094], [5.132, 7.332, 8.128], [2.499, 2.859, 0.689], [3.12, 5.903, 1.449], [3.911, 2.549, 8.793], [4.397, 10.145, 8.106], [0.432, 5.785, 7.786], [9.797, 9.887, 1.752], [2.83, 6.937, 4.175], [6.489, 0.616, 6.031], [2.935, 10.526, 10.678], [7.275, 6.052, 4.035], [6.382, 7.581, 10.74], [7.692, 8.35, 2.756], [5.672, 10.428, 2.941], [4.895, 4.731, 4.803], [7.256, 3.387, 5.311], [10.26, 4.475, 5.032], [4.486, 5.049, 10.196], [8.906, 3.698, 7.354], [2.12, 4.421, 6.046], [2.947, 4.188, 3.376], [10.358, 0.373, 8.581], [7.341, 10.125, 0.393], [0.574, 7.085, 5.695], [6.893, 5.971, 6.622], [9.201, 10.162, 6.535], [4.63, 2.332, 6.055], [8.644, 10.652, 4.301], [8.092, 5.295, 1.231], [9.856, 1.803, 5.512], [8.147, 9.459, 8.776], [6.921, 5.419, 9.084], [4.868, 4.716, 7.675], [6.609, 1.76, 8.712], [10.698, 5.42, 2.466], [0.696, 8.373, 3.249], [9.148, 7.744, 0.017], [2.337, 1.89, 4.869], [2.461, 8.145, 7.135], [5.65, 4.865, 2.047], [10.585, 8.573, 8.19], [5.77, 2.226, 3.371], [5.289, 7.642, 3.544], [0.665, 10.463, 4.952], [8.973, 2.027, 9.991], [3.119, 9.648, 4.288], [3.725, 8.721, 1.622], [0.525, 1.1, 0.142], [9.679, 4.869, 9.832], [2.495, 4.909, 8.978], [1.206, 8.709, 0.728], [1.077, 5.526, 0.026], [7.011, 8.521, 5.294], [3.097, 7.843, 9.923]], "Si": [[0.508, 9.415, 2.031], [3.936, 4.147, 8.876], [2.786, 8.966, 0.361], [10.276, 4.127, 3.391], [9.979, 0.253, 5.263], [6.92, 7.619, 3.953], [5.914, 5.979, 7.857], [5.021, 1.086, 2.405], [9.587, 9.794, 8.151], [10.53, 1.624, 9.597]], "Ti": [[2.162, 1.088, 0.912], [1.79, 8.192, 4.71], [3.215, 3.396, 5.122]]}}, "run_times": ["melt and quench on the learned potential PET-MAD-S 1.6 (with VASP's single points, to correct its pressure), 6 runs (96 to 104 atoms): 5,590 to 8,559 s each on 4 vCPUs (AMD EPYC).", "r²SCAN+rVV10 relaxation in VASP, 6 runs (96 to 104 atoms): 291 to 3,732 s each on 16 vCPUs (AMD EPYC).", "r²SCAN response to a field in VASP, 4 runs (96 to 104 atoms): 1,230 to 1,685 s each on 16 vCPUs (AMD EPYC).", "r²SCAN+rVV10 force constants in VASP, 4 runs (96 to 104 atoms): 607 to 971 s each on 16 vCPUs (AMD EPYC).", "r²SCAN+rVV10 elastic constants in VASP, 6 runs (96 to 104 atoms): 854 to 1,587 s each on 16 vCPUs (AMD EPYC).", "HSE06 levels in VASP, 4 runs (96 to 104 atoms): 132 to 230 s each on 16 vCPUs (AMD EPYC, Intel Xeon).", "r²SCAN optical spectrum in VASP, 4 runs (96 to 104 atoms): 463 to 575 s each on 16 vCPUs (AMD EPYC, Intel Xeon).", "r²SCAN response to a field in VASP (again, by damped steps, as the Born charges had missed their sum rule) (99 atoms): 1,683 s on 16 vCPUs (AMD EPYC)."]}